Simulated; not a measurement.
{"formula": "Ti6TaPt5", "space_group": "P2/m", "property": "Bader charges", "method": {"name": "r²SCAN, with Bader's analysis of the density", "program": "our DFT code", "known_error": "In our tests on over 100 crystals, our DFT code's and VASP's mean charges of an element differed by 0.01 e in the median, and by about 0.3 e at most, in perchlorates, where our DFT code's match a calculation with all the electrons."}, "notes": ["Sites are numbered by element in the order of the structure's list, and are given only where an element's atoms differ by 0.05 e or more.", "A Bader charge is not an oxidation state: in a salt it's usually smaller, and in an alloy it also counts how the atoms share the space.", "Our own script averages the atoms' charges, and gives any maximum of the density on a bond between two like atoms of a non-metal or metalloid to those atoms.", "Electrons between the atoms, as in an electride, count as an atom's unless the density has a maximum there.", "The values leave out spin–orbit coupling.", "The remaining notes are on the crystal's structure and ground state.", "r²SCAN can give a metal moments that are too large, or that the real one lacks, and can choose the wrong order."], "values": {"mean_charges_e": {"Ti": 1.4, "Ta": -0.16, "Pt": -1.65}, "charges_of_unlike_sites_e": {"Ti1": 1.44, "Ti2": 1.39, "Pt1": -1.72, "Pt2": -1.81, "Pt3": -1.46}, "mean_basin_volumes_Å3": {"Ti": 9.8, "Ta": 18.9, "Pt": 22.4}}, "structure": {"cell": {"a": 4.576, "b": 6.194, "c": 6.892, "beta": 103.65}, "sites": [["Ti", "2i", 0, 0.2507, 0], ["Ti", "4o", 0.3699, 0.246, 0.6556], ["Ta", "1d", 0.5, 0, 0], ["Pt", "1e", 0.5, 0.5, 0], ["Pt", "2m", 0.1096, 0, 0.3198], ["Pt", "2n", 0.1038, 0.5, 0.317]], "relaxed_in": "r²SCAN", "starting_structure": "a calculated one from the Alexandria database"}, "ground_state": {"method": "r²SCAN", "program": "our DFT code", "energy_above_hull_meV_per_atom": 79, "magnetic_order": "antiferromagnetic"}, "run_times": {"this_property": ["Our DFT code, r²SCAN single point with Bader charges (24 atoms, 240 k-points, spin-polarised): 3.8 min on 16 vCPUs (Intel Xeon)."]}}